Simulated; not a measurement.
{"formula": "HfPt5Si", "space_group": "P4/mmm", "property": "relaxed structure and formation energy", "method": {"name": "r²SCAN", "program": "our DFT code", "known_error": "On alloys and other crystals with few anions or none in our tests, it missed measured formation enthalpies by 0.05 eV per atom and volumes by 1.5% on average. Its competing phases and elements may have used any of our builds. Put on one zero, their energies agreed within 0.13 meV per atom in nine of ten, but about one magnetic run in fifty ended in another state."}, "notes": ["A learned potential took the relaxation's first steps, and DFT finished it. No distortion of lower symmetry was looked for, except any that an order of spins or orbitals brings, so the crystal may be unstable against one.", "The values with spin–orbit coupling rest on a further run, with no atom moved. All the others leave it out. In our tests on six compounds, our DFT code and VASP differed by 0.01 eV per atom on average in the coupling's effect on the formation energy.", "The hull is built from a list of measured and predicted phases of these elements, in the same method. Most of those were relaxed by a learned potential and then loosely by DFT, which in a few left the potential's cell as it was.", "In our tests the cohesive energies of 22 transition metals missed by 0.4 eV per atom on average, and a compound carries its elements' errors in proportion.", "The states at the Fermi level are averaged over about 0.1 eV.", "A label such as Pt1 counts that element's sites, in the structure's order.", "The formation energy is relative to hcp Hf, fcc Pt and diamond Si.", "Our list of phases has no other structure of this formula, so none was compared."], "values": {"formation_energy_eV_per_atom": -1.035, "energy_above_hull_meV_per_atom": 0, "cohesive_energy_eV_per_atom": 6.67, "band_gap_eV": 0.0, "states_at_fermi_level_per_eV_per_atom": 0.15, "unenhanced_sommerfeld_coefficient_mJ_per_K2_per_mol_of_atoms": 0.34, "density_g_per_cm3": 17.75, "volume_Å3_per_atom": 15.8, "magnetic_order": "none", "formation_energy_with_spin_orbit_eV_per_atom": -0.997, "band_gap_with_spin_orbit_eV": 0.0, "states_at_fermi_level_with_spin_orbit_per_eV_per_atom": 0.14, "dimensions_of_bonding": 3, "is_polar": false, "nearest_neighbours_Å": {"Pt–Si": 2.47, "Hf–Pt": 2.83}, "neighbours": {"Hf": "12 Pt at 2.83 Å [cuboctahedron]", "Pt1": "4 Hf at 2.83 Å and 8 Pt at 2.83 Å [cuboctahedron]", "Pt2": "2 Si at 2.47 Å (108° apart), 7 Pt (6 at 2.83 and 1 at 2.91 Å) and 2 Hf at 2.83 Å", "Si": "8 Pt at 2.47 Å [cube]"}, "shortest_distances_of_other_pairs_Å": {"Hf–Hf": 4.0, "Si–Si": 4.0}, "lowest_mixture_of_other_formulas": [{"formula": "HfPt7Si2", "space_group": "I4/mmm", "share_of_atoms": 0.714, "formation_energy_eV_per_atom": -0.95, "structure_is_by_analogy": true}, {"formula": "HfPt3", "space_group": "P6_3/mmc", "share_of_atoms": 0.286, "formation_energy_eV_per_atom": -1.15, "structure_is_from": "the Materials Project"}], "energy_above_that_mixture_meV_per_atom": -28}, "structure": {"cell": {"a": 3.998, "c": 6.92}, "sites": [["Hf", "1a", 0, 0, 0], ["Pt", "1c", 0.5, 0.5, 0], ["Pt", "4i", 0, 0.5, 0.2896], ["Si", "1d", 0.5, 0.5, 0.5]], "relaxed_in": "r²SCAN", "before_relaxation": {"source": "a guess, made by putting other elements into another crystal's structure, and relaxing or resizing it with learned potentials", "space_group": "P4/mmm", "cell": {"a": 3.978, "c": 7}, "sites": [["Hf", "1a", 0, 0, 0], ["Pt", "1c", 0.5, 0.5, 0], ["Pt", "4i", 0, 0.5, 0.2909], ["Si", "1d", 0.5, 0.5, 0.5]]}}, "notes_on_the_results": {"notes": ["The relaxed crystal is itself among the listed phases, one built by analogy with a form of YPt₅Si.", "No lower state came from starting with parallel spins.", "Its electrons could fill whole bands, but these overlap the next by at least 1.96 eV."]}, "run_times": {"relaxation_and_ground_state": ["The learned potential PET-MAD, first guess at the structure, which DFT may not use (7 atoms): 13 s on 4 vCPUs (AMD EPYC).", "Our DFT code, r²SCAN single point, 5 runs (7 atoms): from 7 s (96 k-points, spin-polarised) to 18 s (810 k-points) on 4 vCPUs (AMD EPYC), summing to 56 s.", "Our DFT code, r²SCAN relaxation (7 atoms, 384 k-points, 5 steps): 17 s on 4 vCPUs (AMD EPYC).", "Our DFT code, r²SCAN relaxation (7 atoms, 810 k-points, 4 steps): 10 s on 16 vCPUs (AMD EPYC).", "Our DFT code, r²SCAN single point with band energies (7 atoms, 384 k-points, bands at 205 k-points): 16 s on 4 vCPUs (AMD EPYC).", "Our DFT code, r²SCAN single point with density of states (7 atoms, 216 k-points, 1,728-point k-mesh for the density of states): 18 s on 4 vCPUs (AMD EPYC).", "Our DFT code, r²SCAN+SOC single point with density of states (7 atoms, 216 k-points, 1,728-point k-mesh for the density of states): 12 s on 16 vCPUs (AMD EPYC).", "Together these used 14 vCPU-minutes."]}}